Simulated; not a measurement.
{"formula": "ErPtSi", "space_group": "Pnma", "property": "optical response and colour of a metal", "method": {"name": "r²SCAN", "program": "our DFT code", "known_error": "In our tests on 21 metals, its reflectance near 633 nm missed the measured one by 4 percentage points in the median, but by 19 to 28 in copper, TiN and AuAl₂, and in an earlier test by 38 in VN."}, "notes": ["The spectrum is that of independent particles, without local fields or spin–orbit coupling. The free electrons' damping isn't calculated, but taken as 0.1 eV. The transitions between bands are smeared by 0.1 eV, and their lifetimes, which would smooth peaks and dips, are left out.", "A reflectance is a flat surface's at normal incidence, and the colour is that of its mirror reflection in daylight. They and ε are means over polarisations. The film is free-standing and has that mean ε, and the sunlight is AM1.5G. The sphere is far smaller than the wavelength, and a value for a range is a mean over photon energy.", "The 4f electrons of Er are held in the core, so every transition from or to them is missing.", "The lowest plasmon is taken as the first energy at which ε₁ rises through zero with an ε₂ under 2, or under 5 if that zero is sharp. The strongest peak of energy loss can lie far higher. Over 8 eV ε₁ often grazes zero, so the plasmon can be many eV wide, and another zero could have counted. Its energy hasn't been tested against measurement.", "The remaining notes are on the crystal's structure and ground state.", "A real form can lie above another if it is made at high pressure or temperature. DFT can also misrank two forms, as r²SCAN puts rutile above anatase, and hcp Co above bcc.", "Er is calculated as trivalent, with its 4f electrons held in the core, so their moment and levels are left out. Its PAW file is pslibrary's, regenerated with an added f projector that was set by agreement with VASP.", "The ground state's values with spin–orbit coupling are our DFT code's without it, plus the changes that VASP finds in r²SCAN, since our DFT code can't add it with our PAW files that hold 4f electrons in the core."], "caution": "The crystal's structure or ground state is in some doubt; see the notes after the results.", "structure": {"cell": {"a": 6.924, "b": 4.247, "c": 7.399}, "sites": [["Er", "4c", 0.0037, 0.25, 0.2014], ["Pt", "4c", 0.2995, 0.25, 0.9151], ["Si", "4c", 0.1871, 0.25, 0.5885]], "relaxed_in": "r²SCAN", "starting_structure": "a calculated one from the Materials Project"}, "values": {"unscreened_plasma_energy_of_free_electrons_eV": 4.25, "least_unscreened_plasma_energy_over_polarisations_eV": 3.51, "polarisation_of_plasmon_and_onset": "along b", "lowest_plasmon_eV": 16.96, "interband_onset_eV": null, "reflectance_percent": {"450 nm": 39, "550 nm": 45, "633 nm": 44, "650 nm": 44}, "permittivity_at_633_nm": {"ε1": 2.2, "ε2": 14}, "interband_ε2": {"0.5 eV": 36, "0.75 eV": 24, "1 eV": 18, "1.25 eV": 16, "1.5 eV": 20, "2 eV": 14, "3 eV": 12, "5 eV": 8.8}, "colour_CIELAB": {"L*": 72, "a*": -1, "b*": 5, "C*": 5}, "sunlight_absorbed_by_an_opaque_piece_percent": 48, "daylight_through_a_10_nm_film_percent": 34, "width_of_hyperbolic_range_eV": 0.0, "absorption_of_a_small_sphere_in_water_um2_per_um3": {"400 to 700 nm": 17, "700 to 1350 nm": 7.9}, "mean_interband_ε2_from_800_to_2500_nm": 21}, "ground_state": {"method": "r²SCAN", "program": "our DFT code", "energy_above_hull_meV_per_atom": 8, "magnetic_order_without_4f_moments": "none"}, "notes_on_the_results": {"notes": ["The free electrons' plasma energy is 4.25 eV (3.5 along a, 5.2 along b and 3.9 along c). The plasmon is given for light polarised along b, where the crystal conducts best. That polarisation's ε₁ first rises through zero at 1.78 eV, but with an ε₂ of 9.6 that is too damped to count as a plasmon. The lowest zero that is sharp, or has little loss, is the plasmon at 16.96 eV.", "For light polarised along b, the ε₂ of the transitions between bands is already over 1 at 0.3 eV, the lowest energy that is looked at, so no onset is given. A clear window, in which it stays under 1 just above the plasmon, is looked for only where the plasmon lies under 5 eV.", "At 633 nm, by axis, ε is 0.45 + 21i along a, 1.4 + 11i along b and 4.8 + 10i along c. Depending on the polarisation, it reflects 54% along a, 41% along b and 37% along c, a contrast of 17 points.", "The absorption of a small sphere of it in water has no strong, clear peak between 0.5 and 5 eV, but rises to 45 μm² per μm³ by 5 eV. The sphere's plasmon needs ε₁ near −3.5 and a small ε₂.", "From 6.30 eV to 7.80 eV, ε₁ is negative for one polarisation and positive for another, and that is the widest of several such stretches. But to count as hyperbolic it has to be larger in size than ε₂ in both, and no such range is 0.05 eV wide. Within that stretch it comes nearest at 6.48 eV, where ε is 0.94 + 6.8i along a, −1.0 + 7.7i along b and −0.10 + 7.7i along c.", "The remaining notes are on the crystal's structure and ground state.", "The crystal lies 8 meV per atom above another structure of this formula, one built by analogy with a form of ErPdSi, in space group Pmmn."]}, "run_times": {"this_property": ["Our DFT code, r²SCAN single point with independent-particle optics (12 atoms, 300 k-points, 104 empty bands): 33 min on 4 vCPUs (AMD EPYC)."]}}